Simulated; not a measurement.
{"material": "amorphous SiO₂/largely crystalline HfO₂ with an oxide layer of 50% Eu and 50% Zr", "family": "dipole layers between amorphous silica and largely crystalline hafnia", "design": {"dopant": "Zr", "codopant": "Eu", "share": 50}, "added_cations_1e14_per_cm2": {"Eu": 3.63, "Zr": 3.63}, "method": "Learned potentials made this structure. NEP89 quenched the two films, and PET-MAD relaxed them, and then, with every mass set to 25 u, melted the middle of the stack at 5000 K, held it at 3200 K for 4.5 ps, cooled it to 1400 K in 9 ps and then to 100 K, and relaxed it. r²SCAN in VASP at 420 eV (PAW, Γ point, dipole correction) then relaxed it for up to 12 steps, towards 0.12 eV/Å. Atoms tagged 0 stayed where the potentials put them, and those tagged 2 moved as one body. A threshold shift is the vacuum step of a blank, which is the same stack with a layer of HfO₂, less this stack's. The learned potential is poor for open 4f shells, so it melted Y in place of Eu, and only the DFT relaxation tells the two apart. There Eu is trivalent, with its 4f electrons held in the core, so their levels are left out of the gap. Our DFT code has no PAW file of Eu, Gd or Yb with 4f in the core, so VASP calculated these cells. The undoped ones are our DFT code's.", "check_against_measurements": "This method missed its check: for six elements, differences between mean shifts were 0.32 V off, where 0.25 was allowed and predicting no change gives 0.44. That supports a large change's direction, and not its size. The other quantities are unchecked. No measured shift was compared for Eu. No measured shift was compared for Zr.", "limits": "There is no silicon channel, gate metal or fixed charge, and the layer was put at the interface by hand. The potentials have no explicit long-range electrostatics. PET-MAD's energies favour large dipoles more than r²SCAN's do, so it probably exaggerates differences between layers. The slab's free faces can set its gap. The melt's height is fixed by an assumed volume for each oxide, which the added thickness mostly repeats.", "note": "This is one small glass. Its step scatters from glass to glass by 0.6 to 1.2 V, depending on the layer, so only the mean of many is a prediction. A state's shares are of its weight inside VASP's PAW spheres, and another division would give other shares.", "zero_of_the_shifts": "The blank only adds HfO₂ to HfO₂, which should shift nothing, yet its vacuum step lies 0.26 ± 0.05 V from that of the stack with no layer, for an unknown cause. So the zero of these shifts is unsure by about that much, and those from the blank were mostly more negative than the measured ones.", "threshold_shift_of_all_cells_V": {"mean": -0.274, "standard_error": 0.07, "cells": 127, "mean_from_the_stack_with_no_layer": -0.013}, "r2SCAN": {"vacuum_step_hafnia_less_silica_eV": -0.888, "slab_gap_eV": 3.929, "highest_filled_state_shares": {"Si": 0.0, "O": 0.95, "Hf": 0.05, "Eu": 0.0, "Zr": 0.0}, "lowest_empty_state_shares": {"Si": 0.0, "O": 0.15, "Hf": 0.14, "Eu": 0.1, "Zr": 0.61}, "threshold_shift_V": -1.086, "largest_force_left_eV_per_angstrom": 0.157, "dopants": {"Eu": {"effective_coordination_number": 5.78, "oxygen_bond_angstrom": 2.357, "share_of_its_oxygens_on_Si": 0.27, "share_of_its_oxygens_on_Hf": 0.73}, "Zr": {"effective_coordination_number": 5.47, "oxygen_bond_angstrom": 2.096, "share_of_its_oxygens_on_Si": 0.24, "share_of_its_oxygens_on_Hf": 0.59}}, "Si_O_Si_bridges": 43, "oxygens_on_one_Si": 10, "O_O_bonds": 0}, "structure_from_the_learned_potentials": {"cell_angstrom": [10.5, 10.5, 29.0], "elements": "Si Si O O O Si O Si Si O O Si O O Si O O O O O O Si O O Si Si Si Si O O O Si O O O O Si O Si O O O O O Si O O O Si O O Si O Si O O Si O O O Si O Si O O O O O Si O Si O O O O Hf O Hf O Hf O O Hf O Hf Hf O O Hf O O O Hf O Hf O Hf O O O Hf O Hf O Hf Hf O Hf O O O O O O O O O O O O Hf O O O O Hf Hf O O Hf O O O Hf Hf Hf O Hf O O Hf O O O O O Eu Zr O O O O Zr Zr Eu Eu O O O Zr O O O O O Eu", "tags": "0110110001000111101101101011110110011101111111001001001110100000110001002121111122221222211212122111112211122121112121212212121212222122211122111111111111111111111111", "positions_angstrom": [[5.265, 9.789, 6.11], [7.479, 5.816, 9.134], [3.127, 4.738, 13.093], [4.364, 3.748, 6.514], [8.541, 5.261, 10.23], [3.25, 5.688, 14.404], [2.082, 4.79, 7.165], [4.171, 7.804, 8.123], [0.012, 1.104, 6.836], [4.474, 10.32, 11.459], [4.382, 6.175, 7.842], [0.307, 8.926, 5.845], [2.952, 1.602, 7.32], [10.2, 3.559, 11.233], [9.323, 9.002, 11.056], [8.062, 3.436, 12.626], [5.446, 3.393, 13.186], [5.263, 8.869, 7.487], [8.313, 2.773, 9.329], [0.235, 9.771, 11.433], [6.665, 4.502, 8.635], [4.026, 8.757, 11.174], [1.789, 2.932, 9.045], [0.81, 10.486, 5.948], [1.491, 9.636, 12.422], [8.231, 9.89, 6.082], [1.967, 8.357, 14.993], [5.799, 6.396, 11.417], [3.42, 4.66, 15.658], [2.215, 0.599, 12.487], [0.596, 0.721, 8.335], [6.723, 2.58, 12.52], [9.767, 5.074, 13.584], [3.448, 6.298, 5.474], [4.139, 8.991, 5.184], [8.195, 10.097, 11.307], [3.324, 1.008, 11.366], [6.324, 2.559, 10.901], [2.056, 1.378, 8.653], [2.551, 8.566, 11.828], [9.38, 8.228, 9.657], [4.685, 6.49, 14.522], [6.451, 6.77, 9.958], [6.977, 1.291, 13.494], [9.398, 3.93, 9.856], [3.632, 2.585, 11.536], [1.498, 8.148, 5.054], [10.365, 4.466, 8.641], [9.652, 3.647, 12.785], [6.758, 9.815, 5.423], [2.825, 8.132, 7.264], [6.636, 2.996, 9.333], [8.307, 6.558, 7.934], [2.994, 7.885, 5.657], [3.967, 8.23, 9.652], [2.762, 0.66, 9.881], [4.242, 3.94, 12.22], [8.932, 0.849, 6.473], [9.185, 8.005, 12.366], [9.318, 9.075, 5.156], [3.603, 5.219, 6.734], [0.397, 2.699, 6.726], [4.455, 2.186, 7.121], [5.073, 0.924, 6.284], [4.825, 5.083, 11.206], [2.072, 6.786, 14.52], [5.297, 2.321, 8.52], [10.45, 8.149, 7.263], [1.056, 3.74, 7.835], [5.028, 7.746, 11.941], [9.045, 8.014, 8.093], [8.076, 9.159, 7.515], [2.083, 5.656, 23.886], [3.424, 9.099, 14.912], [9.078, 5.656, 23.883], [2.343, 3.807, 17.172], [9.726, 5.182, 17.919], [3.807, 5.739, 19.707], [3.602, 2.235, 18.181], [7.344, 0.543, 19.803], [9.072, 2.847, 23.942], [2.077, 0.406, 23.892], [0.329, 1.698, 23.52], [0.333, 0.444, 21.937], [8.977, 3.261, 18.416], [9.085, 9.535, 22.423], [9.083, 0.407, 23.894], [0.329, 3.17, 22.134], [3.83, 6.946, 23.519], [5.493, 1.67, 19.979], [7.224, 9.831, 18.118], [5.58, 8.096, 23.946], [7.218, 5.687, 19.831], [5.576, 0.406, 23.879], [1.979, 8.739, 18.45], [7.338, 0.439, 21.936], [2.081, 4.284, 22.415], [9.068, 4.645, 20.218], [2.114, 4.78, 20.393], [0.426, 10.191, 18.252], [5.542, 3.082, 18.571], [5.637, 9.677, 20.246], [9.076, 4.281, 22.417], [7.316, 5.692, 21.936], [0.424, 5.626, 19.594], [3.604, 0.791, 19.882], [3.664, 10.14, 18.053], [5.573, 4.286, 22.419], [2.083, 2.848, 23.943], [1.842, 5.424, 18.128], [2.08, 8.098, 23.944], [2.028, 1.86, 20.225], [2.14, 9.765, 20.253], [7.314, 1.958, 18.204], [7.335, 8.416, 22.134], [9.204, 0.465, 15.464], [5.576, 5.654, 23.897], [9.026, 9.804, 20.188], [3.818, 0.437, 21.931], [9.042, 1.889, 19.97], [5.581, 9.527, 22.415], [5.573, 2.846, 23.943], [0.423, 7.558, 19.187], [3.831, 8.412, 22.126], [7.062, 4.512, 18.16], [3.825, 1.697, 23.512], [5.351, 8.446, 15.072], [3.827, 3.16, 22.118], [5.53, 4.385, 20.271], [7.33, 6.945, 23.52], [0.333, 8.416, 22.124], [0.335, 5.693, 21.932], [7.323, 3.166, 22.124], [0.338, 0.929, 19.827], [0.333, 6.95, 23.514], [2.082, 9.534, 22.417], [3.835, 5.689, 21.935], [5.749, 8.339, 18.714], [4.341, 4.715, 18.034], [7.603, 5.363, 15.251], [7.326, 1.7, 23.515], [9.085, 8.096, 23.946], [5.394, 2.568, 16.452], [0.802, 3.994, 15.854], [5.64, 7.523, 16.79], [9.513, 7.118, 15.455], [5.677, 5.207, 16.159], [0.099, 1.993, 15.629], [10.284, 2.448, 13.699], [3.582, 7.564, 18.846], [7.662, 7.346, 18.846], [0.36, 2.522, 18.116], [3.93, 0.956, 16.499], [8.34, 6.739, 13.694], [9.208, 8.755, 18.149], [7.239, 1.349, 16.017], [5.564, 6.849, 20.05], [2.182, 1.696, 15.925], [8.869, 3.037, 16.313], [9.595, 5.206, 15.879], [7.167, 8.499, 14.226], [5.544, 10.389, 15.766], [6.892, 6.084, 12.523], [1.496, 8.45, 16.521], [1.007, 9.18, 13.919], [8.433, 10.133, 13.433]]}, "structure_after_r2SCAN": {"cell_angstrom": [10.5, 10.5, 29.0], "elements": "Si Si O O O Si O Si Si O O Si O O Si O O O O O O Si O O Si Si Si Si O O O Si O O O O Si O Si O O O O O Si O O O Si O O Si O Si O O Si O O O Si O Si O O O O O Si O Si O O O O Hf O Hf O Hf O O Hf O Hf Hf O O Hf O O O Hf O Hf O Hf O O O Hf O Hf O Hf Hf O Hf O O O O O O O O O O O O Hf O O O O Hf Hf O O Hf O O O Hf Hf Hf O Hf O O Hf O O O O O Eu Zr O O O O Zr Zr Eu Eu O O O Zr O O O O O Eu", "tags": "0110110001000111101101101011110110011101111111001001001110100000110001002121111122221222211212122111112211122121112121212212121212222122211122111111111111111111111111", "positions_angstrom": [[5.265, 9.789, 6.11], [7.481, 5.816, 9.119], [2.927, 4.744, 12.811], [4.364, 3.748, 6.514], [8.531, 5.244, 10.216], [3.033, 5.673, 14.134], [2.082, 4.79, 7.165], [4.171, 7.804, 8.123], [0.012, 1.104, 6.836], [4.5, 10.351, 11.422], [4.382, 6.175, 7.842], [0.307, 8.926, 5.845], [2.952, 1.602, 7.32], [10.154, 3.484, 11.208], [9.365, 9.024, 10.973], [7.97, 3.472, 12.567], [5.345, 3.528, 13.116], [5.263, 8.869, 7.487], [8.29, 2.754, 9.304], [0.312, 9.741, 11.26], [6.665, 4.502, 8.635], [4.044, 8.792, 11.149], [1.793, 2.93, 9.047], [0.81, 10.486, 5.948], [1.483, 9.661, 12.341], [8.231, 9.89, 6.082], [1.763, 8.291, 14.854], [5.783, 6.432, 11.345], [3.203, 4.609, 15.351], [2.221, 0.616, 12.431], [0.596, 0.721, 8.335], [6.616, 2.654, 12.482], [9.744, 4.993, 13.516], [3.448, 6.298, 5.474], [4.139, 8.991, 5.184], [8.275, 10.173, 11.126], [3.337, 1.022, 11.314], [6.254, 2.613, 10.868], [2.056, 1.378, 8.653], [2.6, 8.59, 11.854], [9.404, 8.159, 9.641], [4.479, 6.439, 14.224], [6.45, 6.807, 9.897], [6.808, 1.324, 13.395], [9.379, 3.907, 9.837], [3.632, 2.596, 11.423], [1.498, 8.148, 5.054], [10.365, 4.466, 8.641], [9.57, 3.546, 12.748], [6.758, 9.815, 5.423], [2.825, 8.132, 7.264], [6.625, 2.998, 9.311], [8.307, 6.558, 7.934], [2.994, 7.885, 5.657], [3.955, 8.225, 9.649], [2.776, 0.625, 9.846], [4.158, 3.997, 12.068], [8.932, 0.849, 6.473], [9.159, 8.071, 12.308], [9.318, 9.075, 5.156], [3.603, 5.219, 6.734], [0.397, 2.699, 6.726], [4.455, 2.186, 7.121], [5.073, 0.924, 6.284], [4.772, 5.158, 11.096], [1.849, 6.754, 14.279], [5.297, 2.321, 8.52], [10.45, 8.149, 7.263], [1.056, 3.74, 7.835], [5.076, 7.811, 11.914], [9.045, 8.014, 8.093], [8.076, 9.159, 7.515], [1.86, 5.507, 23.595], [3.227, 9.001, 14.879], [8.855, 5.507, 23.592], [2.279, 3.71, 16.882], [9.568, 4.986, 17.723], [3.593, 5.6, 19.42], [3.38, 2.122, 17.942], [7.153, 0.348, 19.544], [8.848, 2.698, 23.651], [1.854, 0.257, 23.601], [0.106, 1.549, 23.229], [0.11, 0.295, 21.646], [8.718, 3.121, 18.244], [8.862, 9.386, 22.132], [8.86, 0.258, 23.603], [0.106, 3.021, 21.843], [3.607, 6.797, 23.228], [5.229, 1.488, 19.71], [7.028, 9.73, 17.758], [5.357, 7.947, 23.655], [7.015, 5.585, 19.543], [5.353, 0.256, 23.588], [1.761, 8.587, 18.246], [7.115, 0.29, 21.645], [1.858, 4.134, 22.124], [8.843, 4.504, 19.965], [1.915, 4.632, 20.123], [0.214, 9.993, 17.997], [5.312, 2.937, 18.359], [5.5, 9.488, 19.957], [8.853, 4.132, 22.126], [7.093, 5.543, 21.646], [0.229, 5.485, 19.352], [3.325, 0.685, 19.618], [3.429, 10.009, 17.823], [5.35, 4.137, 22.128], [1.86, 2.699, 23.652], [1.671, 5.243, 17.886], [1.857, 7.949, 23.654], [1.719, 1.69, 19.915], [1.925, 9.602, 20.002], [7.078, 1.848, 18.048], [7.112, 8.267, 21.843], [9.096, 0.215, 15.486], [5.352, 5.505, 23.606], [8.817, 9.7, 19.94], [3.595, 0.288, 21.64], [8.794, 1.762, 19.78], [5.358, 9.378, 22.124], [5.35, 2.697, 23.652], [0.245, 7.38, 18.901], [3.608, 8.264, 21.835], [6.859, 4.372, 17.915], [3.602, 1.548, 23.222], [5.193, 8.335, 14.799], [3.604, 3.011, 21.827], [5.313, 4.248, 19.999], [7.106, 6.796, 23.23], [0.11, 8.267, 21.833], [0.112, 5.544, 21.641], [7.1, 3.017, 21.833], [0.026, 0.714, 19.563], [0.11, 6.801, 23.224], [1.859, 9.385, 22.126], [3.612, 5.54, 21.644], [5.593, 8.193, 18.417], [4.149, 4.581, 17.748], [7.492, 5.302, 14.993], [7.103, 1.551, 23.224], [8.862, 7.947, 23.655], [5.169, 2.424, 16.236], [0.627, 3.819, 15.715], [5.468, 7.42, 16.489], [9.306, 7.039, 15.492], [5.531, 4.985, 15.83], [-0.081, 1.81, 15.638], [10.034, 2.25, 13.631], [3.372, 7.411, 18.563], [7.477, 7.226, 18.532], [-0.029, 2.186, 17.834], [3.704, 0.772, 16.259], [8.298, 6.762, 13.616], [9.081, 8.503, 17.431], [7.036, 1.087, 15.943], [5.36, 6.694, 19.719], [1.997, 1.6, 15.71], [8.63, 2.95, 16.118], [9.429, 5.0, 15.71], [7.099, 8.467, 14.128], [5.305, 10.257, 15.459], [6.88, 6.08, 12.427], [1.163, 8.292, 16.33], [0.884, 9.212, 13.793], [8.363, 10.212, 13.294]]}, "run_times": ["melt and quench of 2 cells with the learned potential PET-MAD, 64 runs (166 atoms): 3,130 to 5,239 s each on 4 vCPUs (AMD EPYC, Intel Xeon).", "r²SCAN relaxation in VASP, 128 runs (166 atoms): 823 to 12,157 s each on 16 vCPUs (AMD EPYC, Intel Xeon).", "HSE06 single point in VASP, 4 runs (166 atoms): 1,653 to 2,322 s each on 16 vCPUs (AMD EPYC, Intel Xeon)."]}